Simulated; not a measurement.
{"formula": "GaAl2(PO4)3", "space_group": "C2", "property": "relaxed structure and formation energy", "method": {"name": "r²SCAN", "program": "dft", "known_error": "On oxides and halides in our tests, it missed measured formation enthalpies by 0.07 eV per atom and volumes by 1% on average. Its competing phases and elements may have used any of our builds. Put on one zero, their energies agreed within 0.13 meV per atom in nine of ten, but about one magnetic run in fifty ended in another state."}, "notes": ["A learned potential took the relaxation's first steps, and DFT finished it. No distortion of lower symmetry was looked for, except any that an order of spins or orbitals brings, so the crystal may be unstable against one.", "The hull is built from a list of measured and predicted phases of these elements, in the same method. Most of those were relaxed by a learned potential and then loosely by DFT, which in a few left the potential's cell as it was.", "A label such as P1 counts that element's sites, in the structure's order.", "Our list of phases has no other structure of this formula, so none was compared.", "The relaxed crystal is itself among the listed phases, one from the Materials Project.", "The gap in r²SCAN is typically 20 to 30% too narrow, by our tests."], "structure": {"cell": {"a": 8.539, "b": 4.942, "c": 10.993, "beta": 90.58}, "sites": [["Ga", "2a", 0, 0.0021, 0], ["Al", "4c", 0.2304, 0.6976, 0.3329], ["P", "2b", 0, 0.0005, 0.5], ["P", "4c", 0.2292, 0.6994, 0.8322], ["O", "4c", 0.06, 0.8204, 0.3974], ["O", "4c", 0.0674, 0.7994, 0.8721], ["O", "4c", 0.1304, 0.1819, 0.55], ["O", "4c", 0.1589, 0.212, 0.0578], ["O", "4c", 0.2068, 0.3771, 0.2699], ["O", "4c", 0.2108, 0.4106, 0.7849]], "relaxed_in": "r²SCAN", "before_relaxation": {"source": "a calculated one from the Materials Project", "space_group": "C2", "cell": {"a": 8.702, "b": 4.997, "c": 11.132, "beta": 90.15}, "sites": [["Ga", "2a", 0, 0, 0], ["Al", "4c", 0.2321, 0.6987, 0.3349], ["P", "2b", 0, 0.0005, 0.5], ["P", "4c", 0.2324, 0.6994, 0.8308], ["O", "4c", 0.0622, 0.8228, 0.398], ["O", "4c", 0.0738, 0.7958, 0.8751], ["O", "4c", 0.1291, 0.1798, 0.5501], ["O", "4c", 0.1527, 0.2105, 0.0634], ["O", "4c", 0.2079, 0.3797, 0.2716], ["O", "4c", 0.211, 0.4124, 0.7825]]}}, "values": {"formation_energy_eV_per_atom": -2.677, "energy_above_hull_meV_per_atom": 0, "cohesive_energy_eV_per_atom": 5.69, "band_gap_eV": 5.97, "gap_is_direct": false, "least_direct_gap_eV": 6.07, "density_g_per_cm3": 2.93, "volume_Å3_per_atom": 12.89, "magnetic_order": "none", "dimensions_of_bonding": 3, "is_polar": true, "nearest_neighbours_Å": {"P–O": 1.53, "Al–O": 1.74, "Ga–O": 1.82}, "neighbours": {"Ga": "4 O at 1.82 Å [GaO₄ tetrahedron, angles 107 to 113°]", "Al": "4 O (3 at 1.74 and 1 at 1.75 Å) [AlO₄ tetrahedron, angles 106 to 113°]", "P1 and P2": "4 O at 1.53 to 1.54 Å", "O1, O3, O5 and O6": "1 P at 1.53 Å and 1 Al at 1.74 to 1.75 Å (P–O–Al 141 to 143°)", "O2 and O4": "1 P at 1.53 to 1.54 Å and 1 Ga at 1.82 Å (P–O–Ga 134 to 135°)"}, "lowest_mixture_of_other_formulas": [{"formula": "AlPO4", "space_group": "P3_221", "share_of_atoms": 0.667, "formation_energy_eV_per_atom": -2.86, "structure_is_from": "the Materials Project"}, {"formula": "GaPO4", "space_group": "P3_121", "share_of_atoms": 0.333, "formation_energy_eV_per_atom": -2.312, "structure_is_from": "the Materials Project"}], "energy_above_that_mixture_meV_per_atom": 0}, "notes_on_the_results": {"notes": ["Through its 4 O, Ga shares corners with 4 P. Through its 4 O, Al shares corners with 4 P. Through its 4 O, P1 shares corners with 4 Al. Through its 4 O, P2 shares corners with 2 Ga and 2 Al.", "The formation energy is relative to α-Ga, fcc Al, black P (measured enthalpies usually start from red P or else from white P, which lies higher) and O₂ molecules.", "No moments survive from a start with parallel spins.", "The band gap is indirect, from a point near k = (1, 0.28, 0) to Γ. The least direct gap lies at Γ. Here k is in the reciprocal axes of the conventional cell."]}, "run_times": {"relaxation_and_ground_state": ["The learned potential PET-MAD, first guess at the structure, which DFT may not use (18 atoms): 19 s on 4 vCPUs (AMD EPYC).", "r²SCAN single point (18 atoms, 42 k-points, spin-polarised): 10 s on 16 vCPUs (Intel Xeon).", "r²SCAN single point (18 atoms, 192 k-points): 42 s on 4 vCPUs (Intel Xeon Platinum 8259CL).", "r²SCAN relaxation (18 atoms, 42 k-points, 5 steps): 19 s on 4 vCPUs (Intel Xeon 6975P-C).", "r²SCAN single point with band energies (18 atoms, 50 k-points, bands at 105 k-points): 20 s on 4 vCPUs (AMD EPYC 9R45).", "r²SCAN single point with band energies (18 atoms, 50 k-points, bands at 21 k-points): 5 s on 16 vCPUs (AMD EPYC).", "Together these used 11 vCPU-minutes."]}}